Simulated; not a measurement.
{"formula": "C12H24N3O12Tb", "space_group": "R3", "property": "band gap under pressure", "method": {"name": "r²SCAN+rVV10, from cells of slightly less and more volume with the shape and atoms relaxed, at 0 K", "program": "our DFT code", "known_error": "In our tests of r²SCAN on nine mostly stiff crystals without moments, the gap's dE/d ln V was on average 1.0 eV from the measured one and its dE/dP 7 meV per GPa, though a soft crystal's error per GPa can be many times that; none of those tests used our PAW files with 4f in the core."}, "notes": ["Its molecules, chains or layers are only weakly bound to one another, so the modulus, and any slope per GPa, is rough.", "With 4f held in the core, the band edges are those of the other electrons, and the real crystal may have a 4f level between them.", "The remaining notes are on the crystal's structure and ground state.", "Tb is calculated as trivalent, with its 4f electrons held in the core, so their moment and levels are left out. Its PAW file is pslibrary's, regenerated with an added f projector that was set by agreement with VASP.", "Tb's filled 4f level can really lie above the anions' bands, and narrow the gap greatly.", "The gap in r²SCAN+rVV10 is usually too narrow, unless a real 4f level lies inside it."], "structure": {"cell": {"a": 15.96, "c": 5.913}, "sites": [["N", "9b", 0.0786, 0.5957, 0.0062], ["H", "9b", 0.0099, 0.1108, 0.3068], ["H", "9b", 0.0283, 0.3961, 0.1751], ["H", "9b", 0.0281, 0.4852, 0.3529], ["H", "9b", 0.0192, 0.7321, 0.0459], ["H", "9b", 0.0439, 0.8273, 0.4849], ["H", "9b", 0.1425, 0.415, 0.5604], ["H", "9b", 0.1521, 0.7302, 0.857], ["H", "9b", 0.1853, 0.0582, 0.4772], ["Tb", "3a", 0, 0, 0.7289], ["C", "9b", 0.0134, 0.5011, 0.9933], ["C", "9b", 0.0121, 0.7873, 0.1388], ["C", "9b", 0.0324, 0.8687, 0.9761], ["C", "9b", 0.1124, 0.3375, 0.5353], ["O", "9b", 0.0434, 0.122, 0.0363], ["O", "9b", 0.1144, 0.0189, 0.4597], ["O", "9b", 0.1542, 0.1498, 0.7814], ["O", "9b", 0.1594, 0.3613, 0.1441]], "relaxed_in": "r²SCAN+rVV10", "starting_structure": "a measured one from the Crystallography Open Database"}, "values": {"gap_slope_with_pressure_meV_per_GPa": -82.0, "gap_slope_with_log_volume_eV": 1.59, "least_direct_gap_slope_with_log_volume_eV": 1.12, "hydrostatic_bulk_modulus_GPa": 19.3}, "ground_state": {"method": "r²SCAN+rVV10", "program": "our DFT code", "energy_above_hull_meV_per_atom": 89, "band_gap_eV": 5.45, "magnetic_order_without_4f_moments": "none"}, "notes_on_the_results": {"notes": ["With 2% less and more volume (steps of 0.02 in ln V), and the shape and atoms relaxed, the pressure changes by +0.42 and −0.36 GPa, which is a bulk modulus of 19.3 GPa. Each 1% of volume changes a by 0.42% and c by 0.16%.", "The r²SCAN+rVV10 gap changes by −33 meV when squeezed and by +31 meV when stretched, so dE/d ln V is 1.59 eV and dE/dP is −82.0 meV per GPa.", "The least direct gap changes by −23 meV when squeezed and by +22 meV when stretched, so its dE/d ln V is 1.12 eV and its dE/dP is −58.0 meV per GPa.", "The remaining notes are on the crystal's structure and ground state.", "Its volume ends 8% smaller than in the measured structure from which it began. The calculation leaves out thermal and zero-point expansion."]}, "run_times": {"this_property": ["Our DFT code, r²SCAN+rVV10 relaxation in a fixed cell, 5 runs (52 atoms, 112 k-points): from 22 s (1 step) to 87 s (8 steps) on 16 vCPUs, summing to 3.9 min.", "Our DFT code, r²SCAN+rVV10 single point with band energies, 3 runs (52 atoms, 28 k-points, bands at 35 k-points): 15 to 23 s each on 16 vCPUs (Intel Xeon), summing to 58 s.", "Together these used 78 vCPU-minutes."]}}